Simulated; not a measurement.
{"defect": "interstitial H", "place": "1.3 Å into the Si from interface 2, Si(001) under Si₂N₂O", "stack": "Si₂N₂O on Si(001)", "series": ["interstitial H in a stack of Si₂N₂O on Si(001), by its depth at interface 2, Si(001) under Si₂N₂O"], "model": "The clean cell has 244 atoms and is 11.5 × 11.5 Å in the plane. It repeats 18 Å of Si and 10 Å of amorphous Si₂N₂O, with no vacuum. In the plane the Si has r²SCAN's lattice constant (a = 5.444 Å). The film is one small, fully bonded network of about 2.9 g/cm³, which stands in for the glass. The channel's atoms with one, two and three bonds to O or N number 2, 6 and 1 at interface 1, and 2, 6 and 1 at interface 2. The cell is one of 48 networks that were annealed by switching bonds under a model of springs, with eight H atoms on chosen sorts of site. The learned potential PET-MAD relaxed the lowest, and r²SCAN chose among eight for a low energy, a clean gap, a small field in the channel and a usual density. The first choice broke bonds as it aged, and this is a later one. The cell was aged until 47 anneals and pushes with PET-MAD proposed nothing that r²SCAN put 0.01 eV lower. r²SCAN then relaxed its atoms and its period. A real interface has many local structures, and this is only one.", "method": "Plane-wave PAW DFT in our DFT code, with waves that fade out about a cutoff of 510 eV and end at 561, the one k-point (¼, ¼, ¼) and 0.01 eV of Gaussian smearing. The meta-GGA r²SCAN and the screened hybrid HSE06 each relaxed all the atoms, at a fixed lattice. The learned potential PET-MAD, which knows no charge, relaxed 72 starts near this site and proposed 27 forms. Rough neutral single points, and then the relaxed states' orbitals, suggested which charges could be stable with the Fermi level between about -1.6 and 2.7 eV on HSE06's scale below. No charge past ±4 was tried, nor past ±2 in a cell that differs from the clean one only by an O atom or an added H. r²SCAN relaxed the likeliest forms, and some that were built by rule, with the charge +1, 0 or −1. In each charge that it held, it also relaxed any new form among the lowest two that another learned potential found from those forms and 32 or more distortions. That search had two rounds, whose starts and forms are counted together, repeats included. The second had more and other distortions, and handed up to twice as many forms to r²SCAN. HSE06 relaxed the lowest of them and further starts, with the charge +1, 0 or −1. Each charge's lowest state was then solved again, in every functional, with a free spin and a search for lower electronic states. A charge counts only if it stays at the defect. Its periodic images are removed by this study's own solution of Komsa and Pasquarello's model, with a Gaussian charge and a fitted dipole between layers of calculated permittivity, lined up at the far atoms. As a check, HSE06 relaxed each state again in a cell of twice the area, without that search. A layer's band edges are calculated apart, in the same functional on a k-mesh, and lined up by the potential at its inner atoms. They are the bulk material's, and lack a thin layer's confinement, though a monolayer's are those of the lone sheet. A crystal's have r²SCAN's shift from spin–orbit coupling, which nothing else has, and a glass's lie in the tails of its bands. No energy has vibrations or temperature.", "known_errors": "Against 10 measured levels of dangling bonds at Si and SiC under SiO₂, HSE06 was 0.58 eV off on average (28% of the gap). That failed our check, as it did no better between like cases than predicting no change. On Si its +1/0 levels were on average 0.31 eV too low (28%), and its 0/−1 levels 0.13 eV too high (12%). On SiC those of a C adatom over a second-layer C, which may not be the measured centre, were 2.01 eV too high (62%). Against 46 measured levels of main-group defects in bulk crystals, placed in the middle of such stacks' channels, HSE06 gave a value for 43, and was 0.13 eV off on average (7% of the gap). That missed our marks, but beat predicting no change between like cases. Against 24 measured levels of transition metals placed likewise, HSE06 was 0.18 eV off on average (13% of the gap). That passed our check. Against 9 measured levels in insulators, which are less surely assigned, HSE06 gave a value for 7, and was 0.54 eV off on average (8% of the insulator's calculated gap), mostly too low. That missed our marks, but beat predicting no change between like cases. Against 36 measured valence offsets at insulators, HSE06 was 0.73 eV off on average (36% of their size), mostly too low. That missed our marks, but beat predicting no change between like cases. HSE06's isotropic hyperfine couplings were a median of 22% from 9 measured ones. That missed our marks, but beat predicting no change between like cases. A 4×4 k-mesh moved r²SCAN's formation energies of seven defects by up to 0.03 eV (about 1%) in a stack on Si that is 12 Å wide, and a Si vacancy's by 0.18 eV (about 5%) in one of 11 Å. The search for forms had one round unless the method says two, and it can miss a lower one, above all in a glass. After one round, a harder search put some charge over 0.1 eV lower in r²SCAN in 18 of 70 random defects, by 0.55 eV on average (19% of those formation energies) and up to 1.3. After two, a third round did so in 8 of 50 others, by 0.47 eV on average (23% of those formation energies) and up to 1.0. A state with fewer than two unpaired electrons had our DFT code's light search for lower electronic states, and its standard one lowered none of 180 such states. In 139 defects, VASP's r²SCAN levels on the same structures differed by 0.02 eV on average (0.8% of the first layer's HSE06 gap).", "conventions": "Edges, levels and orbitals count from each functional's own valence edge of Si, where that layer comes nearest to the defect. A formation energy has the Fermi level there, and exchanges atoms with H₂ molecules. Atoms keep their numbers in the clean stack. The near atoms' places count from the defect's centre, with z across the layers. Each is at its periodic image nearest that, so a bond may cross the cell's edge. An IAO charge is an atom's charge in our DFT code's intrinsic atomic orbitals. A distortion includes any shift of whole layers against each other, which so small a cell can exaggerate.", "band_edges_eV": {"HSE06": {"Si": {"valence": 0.0, "conduction": 1.13}, "amorphous Si₂N₂O": {"valence": -1.78, "conduction": 3.23}}, "HISS": {"Si": {"valence": 0.0, "conduction": 1.41}, "amorphous Si₂N₂O": {"valence": -2.08, "conduction": 3.8}}, "TASK": {"Si": {"valence": 0.0, "conduction": 1.0}, "amorphous Si₂N₂O": {"valence": -1.65, "conduction": 3.64}}, "r²SCAN": {"Si": {"valence": 0.0, "conduction": 0.76}, "amorphous Si₂N₂O": {"valence": -1.43, "conduction": 2.64}}, "G₀W₀ from HSE06, in the bulk crystal, on HSE06's scale, with no like correction to the defect's levels": {"known_error": "G₀W₀'s edges aren't shown to be better than the hybrids'. It has no vertex terms or vibrations, its gap of Si is 1.41 eV, or 26% over the 1.12 measured at room temperature, and a start from r²SCAN made seven crystals' gaps 6 to 15% narrower.", "Si": {"valence": -0.55, "conduction": 0.86}}}, "lowest held charges as the Fermi level rises through the gap of Si": {"HSE06": ["+1", "−1"], "HISS": ["+1", "−1"], "TASK": ["+1", "−1"], "r²SCAN": ["+1", "−1"]}, "charge_transition_levels": [{"charges": "+1/0", "eV": {"HSE06": 0.86, "HISS": 1.02, "TASK": 0.72, "r²SCAN": 0.59}, "against Si": {"in the gap": ["HSE06", "HISS", "TASK", "r²SCAN"]}, "in_HSE06": {"both_charges_can_be_the_lowest": false, "mass_weighted_distortion_angstrom_root_u": 3.0, "note": "The two charges differ in their bonds, so the distortion and any relaxation energy include that rebonding, which may have a barrier.", "from the edges of Si, eV": {"over_valence": 0.86, "under_conduction": 0.26}, "from the edges of amorphous Si₂N₂O, eV": {"over_valence": 2.65, "under_conduction": 2.36}, "at the fixed atoms of charge 0": {"vertical_level_eV": 0.23, "relaxation_energy_eV": 0.63}, "eV in a cell of twice the area": 0.88}}, {"charges": "+1/−1", "eV": {"HSE06": 0.71, "HISS": 1.0, "TASK": 0.45, "r²SCAN": 0.44}, "against Si": {"in the gap": ["HSE06", "HISS", "TASK", "r²SCAN"]}, "in_HSE06": {"both_charges_can_be_the_lowest": true, "mass_weighted_distortion_angstrom_root_u": 6.1, "note": "The two charges differ in their bonds, so the distortion and any relaxation energy include that rebonding, which may have a barrier.", "from the edges of Si, eV": {"over_valence": 0.71, "under_conduction": 0.41}, "from the edges of amorphous Si₂N₂O, eV": {"over_valence": 2.5, "under_conduction": 2.51}, "eV in a cell of twice the area": 0.71}}, {"charges": "0/−1", "eV": {"HSE06": 0.57, "HISS": 0.98, "TASK": 0.17, "r²SCAN": 0.29}, "against Si": {"in the gap": ["HSE06", "HISS", "TASK", "r²SCAN"]}, "in_HSE06": {"both_charges_can_be_the_lowest": false, "mass_weighted_distortion_angstrom_root_u": 7.1, "note": "The two charges differ in their bonds, so the distortion and any relaxation energy include that rebonding, which may have a barrier.", "from the edges of Si, eV": {"over_valence": 0.57, "under_conduction": 0.56}, "from the edges of amorphous Si₂N₂O, eV": {"over_valence": 2.35, "under_conduction": 2.66}, "eV in a cell of twice the area": 0.55}}], "U = E(q+1) + E(q−1) − 2E(q), in eV, by q": {"0": {"HSE06": -0.3, "HISS": -0.04, "TASK": -0.54, "r²SCAN": -0.3}}, "charge_states": [{"charge": "+1", "formation_energy_eV": {"HSE06": 0.19, "HISS": -0.06, "r²SCAN": 0.42}, "in_HSE06": {"net_spin_moment_mu_B": 0, "atoms": [{"atom": "H245", "bonds_angstrom": {"Si15": 1.584, "Si5": 1.74}, "bond_angles_degrees": [168.8], "iao_charge": -0.16}, {"atom": "Si5", "bonds_angstrom": {"O233": 1.609, "N142": 1.731, "H245": 1.74, "Si12": 2.382}, "bond_angles_degrees": [89.7, 91.9, 111.1, 112.0, 112.4, 130.3], "iao_charge": 1.16, "iao_charge_in_the_clean_stack": 0.96}, {"atom": "Si15", "bonds_angstrom": {"H245": 1.584, "Si6": 2.319, "Si27": 2.332, "Si25": 2.356}, "bond_angles_degrees": [97.0, 97.8, 101.7, 116.9, 117.2, 126.6], "iao_charge": 0.08, "iao_charge_in_the_clean_stack": -0.19}], "new_bonds_angstrom": {"Si5–H245": 1.74, "Si15–H245": 1.58}, "broken_bonds_angstrom": {"Si5–Si15": 3.31}, "largest_move_of_a_host_atom_angstrom": {"within 5 Å": 0.44, "beyond": 0.11}, "included_correction_for_periodic_images_eV": 0.08, "near_atoms_angstrom": {"H245": [-0.68, -0.16, 0.18], "Si5": [-0.02, -1.46, -0.77], "Si15": [-1.0, 1.03, 1.17], "N142": [1.56, -1.1, -1.37], "O233": [-1.13, -1.26, -1.92], "Si27": [0.98, 0.95, 2.41], "Si18": [2.81, 0.99, 0.97], "Si6": [-1.64, 2.71, -0.29], "Si9": [3.05, -0.99, -0.28], "Si12": [-0.72, -3.02, 0.89], "N147": [0.26, 0.64, -3.17], "O238": [-0.8, 2.83, -1.64], "Si200": [1.66, -0.32, -3.0], "Si187": [-1.19, -0.33, -3.29], "Si203": [0.26, 2.31, -2.7], "N124": [1.76, 2.58, -1.95], "Si25": [-3.02, 0.91, 2.37], "Si24": [1.12, -2.98, 2.33]}}, "change of HSE06's formation energy in a cell of twice the area, eV": -0.01, "higher_forms_without_the_electronic_search": {"r²SCAN": [{"eV_higher": 0.28, "net_spin_moment_mu_B": 0, "new_bonds_angstrom": {"Si6–H245": 1.66, "Si15–H245": 1.57}, "broken_bonds_angstrom": {"Si6–Si15": 2.96}}, {"eV_higher": 0.34, "net_spin_moment_mu_B": 0, "new_bonds_angstrom": {"Si6–Si203": 2.31, "Si6–H245": 1.69, "Si14–O238": 1.67, "Si15–H245": 1.55}, "broken_bonds_angstrom": {"Si6–Si14": 3.17, "Si6–Si15": 2.84, "Si203–O238": 3.19}}, {"eV_higher": 0.4, "net_spin_moment_mu_B": 0, "new_bonds_angstrom": {"Si1–Si6": 2.35, "Si6–Si218": 2.35, "Si14–H245": 1.48, "Si15–N135": 1.69, "Si25–N135": 1.78}, "broken_bonds_angstrom": {"Si1–N135": 3.3, "Si6–Si14": 3.87, "Si6–Si15": 2.91, "Si15–Si25": 3.05, "N135–Si218": 3.6}}, {"eV_higher": 0.49, "net_spin_moment_mu_B": 0, "new_bonds_angstrom": {"Si14–H245": 1.62, "Si26–H245": 1.66}, "broken_bonds_angstrom": {"Si14–Si26": 3.2}}, {"eV_higher": 0.61, "net_spin_moment_mu_B": 0, "new_bonds_angstrom": {"O238–H245": 0.98}}, {"eV_higher": 0.82, "net_spin_moment_mu_B": 0, "new_bonds_angstrom": {"Si6–Si203": 2.32, "Si14–O238": 1.83, "O238–H245": 0.98}, "broken_bonds_angstrom": {"Si6–Si14": 3.37, "Si203–O238": 3.1}}]}}, {"charge": "0", "formation_energy_eV": {"HSE06": 1.05, "HISS": 0.96, "r²SCAN": 1.01}, "in_HSE06": {"net_spin_moment_mu_B": 1, "atoms": [{"atom": "H245", "bonds_angstrom": {"Si5": 1.508}, "iao_charge": -0.17}, {"atom": "Si15", "bonds_angstrom": {"Si6": 2.293, "Si25": 2.306, "Si27": 2.337}, "bond_angles_degrees": [98.7, 119.2, 119.9], "iao_charge": -0.12, "iao_charge_in_the_clean_stack": -0.19}, {"atom": "Si5", "bonds_angstrom": {"H245": 1.508, "O233": 1.633, "N142": 1.769, "Si12": 2.405}, "bond_angles_degrees": [101.3, 104.0, 105.1, 106.4, 110.4, 127.9], "iao_charge": 1.06, "iao_charge_in_the_clean_stack": 0.96}], "new_bonds_angstrom": {"Si5–H245": 1.51}, "broken_bonds_angstrom": {"Si5–Si15": 3.26}, "largest_move_of_a_host_atom_angstrom": {"within 5 Å": 0.52, "beyond": 0.2}, "hirshfeld_spins": {"Si15": 0.42, "Si5": 0.08, "Si25": 0.07}, "hyperfine_couplings_MHz": [{"atom": "Si15", "isotope": "Si-29", "isotropic": -279.7, "principal_values": [-390.0, -225.9, -223.2]}, {"atom": "Si5", "isotope": "Si-29", "isotropic": -159.0, "principal_values": [-174.5, -152.0, -150.5]}, {"atom": "Si33", "isotope": "Si-29", "isotropic": -43.6, "principal_values": [-53.9, -39.2, -37.6]}, {"atom": "H245", "isotope": "H-1", "isotropic": 30.6, "principal_values": [18.8, 21.7, 51.4]}], "localised_orbitals": [{"eV": 0.28, "spin": "up", "filling": 1.0, "share_on_the_near_atoms": 0.6, "largest_shares": {"Si15": 0.33, "H245": 0.1, "Si25": 0.07, "Si33": 0.06}}], "included_correction_for_periodic_images_eV": 0.0, "near_atoms_angstrom": {"H245": [0.0, 0.0, 0.0], "Si5": [0.07, -1.31, -0.75], "Si15": [-1.16, 0.95, 1.26], "O233": [-1.09, -1.24, -1.9], "N142": [1.67, -1.2, -1.49], "Si27": [0.88, 0.94, 2.4], "Si18": [2.73, 0.96, 0.96], "Si6": [-1.64, 2.63, -0.22], "Si12": [-0.72, -2.93, 0.84], "O238": [-0.76, 2.68, -1.55], "Si9": [3.06, -1.01, -0.34], "N147": [0.3, 0.62, -3.2], "Si187": [-1.17, -0.34, -3.26], "Si200": [1.7, -0.36, -3.04], "Si203": [0.27, 2.26, -2.67], "N124": [1.78, 2.56, -1.96], "Si24": [1.09, -2.97, 2.32], "Si25": [-3.13, 0.97, 2.46]}}, "change of HSE06's formation energy in a cell of twice the area, eV": 0.01, "higher_forms_without_the_electronic_search": {"HSE06": [{"eV_higher": 0.11, "net_spin_moment_mu_B": 1, "new_bonds_angstrom": {"Si1–Si6": 2.34, "Si6–Si218": 2.34, "Si14–H245": 1.48, "Si15–N135": 1.73, "Si25–N135": 1.75}, "broken_bonds_angstrom": {"Si1–N135": 3.31, "Si6–Si14": 3.82, "Si6–Si15": 2.89, "Si15–Si25": 3.11, "N135–Si218": 3.58}}], "r²SCAN": [{"eV_higher": 0.11, "net_spin_moment_mu_B": 1, "new_bonds_angstrom": {"Si1–Si6": 2.34, "Si6–Si218": 2.34, "Si14–H245": 1.48, "Si15–N135": 1.73, "Si25–N135": 1.76}, "broken_bonds_angstrom": {"Si1–N135": 3.31, "Si6–Si14": 3.82, "Si6–Si15": 2.9, "Si15–Si25": 3.1, "N135–Si218": 3.57}}, {"eV_higher": 0.21, "net_spin_moment_mu_B": 1, "new_bonds_angstrom": {"Si6–H245": 1.5}, "broken_bonds_angstrom": {"Si6–Si14": 3.18}}, {"eV_higher": 0.33, "net_spin_moment_mu_B": 1, "new_bonds_angstrom": {"Si6–Si203": 2.3, "Si6–H245": 1.49, "Si15–O238": 1.67}, "broken_bonds_angstrom": {"Si6–Si14": 3.29, "Si6–Si15": 2.92, "Si203–O238": 3.08}}, {"eV_higher": 0.41, "net_spin_moment_mu_B": 1, "new_bonds_angstrom": {"Si14–H245": 1.56}}, {"eV_higher": 0.57, "net_spin_moment_mu_B": 1, "new_bonds_angstrom": {"Si6–H245": 1.57, "Si15–H245": 1.7}, "broken_bonds_angstrom": {"Si6–Si15": 3.07}}]}}, {"charge": "−1", "formation_energy_eV": {"HSE06": 1.62, "HISS": 1.93, "r²SCAN": 1.3}, "in_HSE06": {"net_spin_moment_mu_B": 0, "atoms": [{"atom": "H245", "bonds_angstrom": {"Si7": 1.581}, "iao_charge": -0.23}], "new_bonds_angstrom": {"Si7–H245": 1.58}, "largest_move_of_a_host_atom_angstrom": {"within 5 Å": 0.32, "beyond": 0.11}, "included_correction_for_periodic_images_eV": 0.08, "near_atoms_angstrom": {"Si5": [-0.15, -1.1, -0.57], "Si15": [-0.85, 0.77, 0.87], "N142": [1.5, -0.98, -1.3], "O233": [-1.19, -1.18, -1.84], "Si27": [0.97, 0.93, 2.33], "Si6": [-1.58, 2.63, -0.34], "Si12": [-0.71, -2.96, 0.85], "Si9": [3.01, -0.94, -0.25], "Si18": [2.87, 1.03, 0.99], "H245": [1.08, 3.04, 0.19], "N147": [0.2, 0.63, -3.2], "Si200": [1.62, -0.3, -2.94], "Si187": [-1.25, -0.33, -3.24], "O238": [-0.9, 2.89, -1.78], "Si203": [0.19, 2.3, -2.78], "N124": [1.69, 2.59, -2.08], "Si7": [2.51, 2.89, -0.49], "Si24": [1.11, -2.99, 2.33]}}, "change of HSE06's formation energy in a cell of twice the area, eV": -0.01, "higher_forms_without_the_electronic_search": {"r²SCAN": [{"eV_higher": 0.22, "net_spin_moment_mu_B": 0, "new_bonds_angstrom": {"Si6–Si203": 2.33, "Si7–H245": 1.57, "Si14–O238": 1.65}, "broken_bonds_angstrom": {"Si6–Si14": 3.15, "Si203–O238": 3.17}}, {"eV_higher": 0.44, "net_spin_moment_mu_B": 0, "new_bonds_angstrom": {"Si6–H245": 1.63}}, {"eV_higher": 0.55, "net_spin_moment_mu_B": 0, "new_bonds_angstrom": {"Si5–H245": 1.48}, "broken_bonds_angstrom": {"Si5–Si15": 2.99}}, {"eV_higher": 0.89, "net_spin_moment_mu_B": 0, "new_bonds_angstrom": {"Si1–Si6": 2.33, "Si6–Si218": 2.34, "Si14–H245": 1.48, "Si15–N135": 1.77, "Si25–N135": 1.75}, "broken_bonds_angstrom": {"Si1–N135": 3.33, "Si6–Si14": 3.8, "Si6–Si15": 2.88, "Si15–Si25": 3.17, "N135–Si218": 3.56}}, {"eV_higher": 0.96, "net_spin_moment_mu_B": 0, "new_bonds_angstrom": {"Si6–H245": 1.81, "Si203–H245": 1.57}}]}}], "agreement_of_the_functionals": {"formation_energies_of_one_sign": "2 of 3"}, "run_times": ["r²SCAN relaxation in our DFT code, 39 runs (244 to 245 atoms): 43 to 620 s each on 16 vCPUs (AMD EPYC, Intel Xeon).", "search of the defect's forms with the learned potential PET-MAD, 2 runs (245 atoms): 729 to 931 s each on 16 vCPUs (AMD EPYC).", "r²SCAN single point with a search for lower states in our DFT code, 6 runs (244 to 245 atoms): 87 to 573 s each on 16 vCPUs (AMD EPYC, Intel Xeon, Intel Xeon 6975P-C, Intel Xeon Platinum 8259CL).", "r²SCAN rough single points on the proposed forms in our DFT code, 8 runs (245 atoms): 27 to 331 s each on 16 vCPUs (AMD EPYC, AMD EPYC 9R45, Intel Xeon).", "relaxations with a learned potential, and not DFT, 6 runs (245 atoms): 8 to 15 s each on one shared H100.", "r²SCAN relaxation in our DFT code, 3 runs (244 to 245 atoms): 12 to 16 s each on one H100.", "HSE06 relaxation in our DFT code (244 atoms): 251 s on 16 vCPUs (AMD EPYC).", "HSE06 single point with a search for lower states in our DFT code (244 atoms): 364 s on 32 vCPUs (AMD EPYC).", "HSE06 relaxation in our DFT code, 7 runs (245 to 489 atoms): 14 to 59 s each on one H100.", "HSE06 single point with a search for lower states in our DFT code, 4 runs (245 atoms): 29 to 36 s each on one H100.", "HISS single point with a search for lower states in our DFT code, 3 runs (245 atoms): 43 to 45 s each on one H100.", "HISS single point with a search for lower states in our DFT code (244 atoms): 365 s on 32 vCPUs (AMD EPYC).", "TASK single point with a search for lower states in our DFT code, 2 runs (245 atoms): 11 s each on one H100.", "TASK single point with a search for lower states in our DFT code, 2 runs (244 to 245 atoms): 93 to 211 s each on 16 vCPUs (AMD EPYC, Intel Xeon).", "HSE06 relaxation in our DFT code (488 atoms): 35 s on one H200."]}